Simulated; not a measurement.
{"formula": "NaAsF4", "space_group": "P2_1/c", "property": "refractive index and optical absorption", "method": {"name": "r²SCAN+rVV10 by independent particles, moved to HSE06's gap, without excitons, local fields, phonons or spin–orbit coupling", "program": "dft", "known_error": "In our tests on 54 crystals with direct gaps over 1.2 eV, it missed the refractive index measured below the gap by 3% on average, while Abbe numbers were about a quarter too high, and absorption near the edge was often only half the measured."}, "notes": ["Local fields would lower the index and the absorption most for light polarised perpendicular to its layers. In our tests on four layered semiconductors, that index less the one within the layers was 0.2 to 0.6 too high, so a large birefringence may be half the real one, and a small one many times too small or of the wrong sign.", "The onsets rest on HSE06's gap, which is too narrow in such halides, and leave out excitons, which lower a real edge and so take back part of that error. In our tests on five, that gap lay from 1.5 eV under the measured edge of absorption to 0.3 above it.", "The remaining notes are on the crystal's structure and ground state.", "The gap of a halide in r²SCAN+rVV10 is typically 25 to 35% too narrow, by our tests."], "caution": "The crystal's structure or ground state is in some doubt; see the notes after the results.", "values": {"refractive_index_at_long_wavelengths": 1.51, "electronic_permittivity": 2.27, "refractive_index_at_589_nm": 1.52, "refractive_index_at_589_nm_by_polarisation": {"at 43° from c": 1.47, "at 39° from a": 1.55, "along b": 1.55}, "birefringence_at_long_wavelengths": 0.079, "birefringence_at_589_nm": 0.085, "abbe_number": 48, "onset_of_direct_absorption_at_1_per_μm_eV": 6.78, "onset_above_band_gap_eV": 0.11, "onset_of_direct_absorption_at_10_per_μm_eV": 6.88, "direct_absorption_at_589_nm_per_μm": 0, "efficiency_of_an_ideal_solar_cell_0.5_μm_thick_by_direct_absorption_percent": 0.0}, "structure": {"cell": {"a": 7.812, "b": 5.448, "c": 8.255, "beta": 94.13}, "sites": [["Na", "4e", 0.1422, 0.1901, 0.1634], ["As", "4e", 0.3179, 0.6958, 0.3453], ["F", "4e", 0.1194, 0.6365, 0.8386], ["F", "4e", 0.1696, 0.0751, 0.9067], ["F", "4e", 0.2709, 0.569, 0.1491], ["F", "4e", 0.3907, 0.5239, 0.7305]], "relaxed_in": "r²SCAN+rVV10", "starting_structure": "a guess, made by putting other elements into another crystal's structure, and relaxing or resizing it with learned potentials"}, "ground_state": {"method": "r²SCAN+rVV10", "program": "dft", "energy_above_hull_meV_per_atom": 0, "magnetic_order": "none"}, "notes_on_the_results": {"notes": ["Every transition is moved up by 1.06 eV, which makes the least direct gap 6.74 eV, as in HSE06. The band gap in HSE06 is 6.67 eV, and without phonons nothing is absorbed between the two.", "The transition across r²SCAN+rVV10's least direct gap, at Γ, is forbidden or nearly so: its Kane energy 2|p|²/m is under 0.01 eV. The first transition at that point whose mean Kane energy is 1 eV or more lies 0.10 eV higher.", "Some polarisation reaches 1 per μm at 6.75 eV, and at 6.95 eV all of them do, a spread of 0.20 eV. The first polarisation lies at 12° from c and the last at 28° from a, 79° apart.", "Up to 14 eV, the mean ε₂, smoothed by 0.1 eV, has peaks of 2.1 at 7.5 eV, 3.1 at 9.1 eV and 1.6 at 12.4 eV.", "The remaining notes are on the crystal's structure and ground state.", "Learned potentials relaxed some other structures of this formula and put them higher, and DFT didn't calculate them, so one may still be lower."]}, "run_times": {"this_property": ["HSE06 single point with band energies (24 atoms, 18 k-points, bands at 7 k-points): 31 s on 16 vCPUs (Intel Xeon).", "r²SCAN+rVV10 single point with independent-particle optics (24 atoms, 48 k-points, 24-point k-mesh for the optics, 184 bands, k·p interpolation between the k-points): 36 s on 16 vCPUs (Intel Xeon).", "r²SCAN+rVV10 single point with independent-particle optics (24 atoms, 48 k-points, 1 k-point for the optics, 51 empty bands): 20 s on 16 vCPUs (Intel Xeon).", "Together these used 23 vCPU-minutes."]}}